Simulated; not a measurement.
{"material": "amorphous SiO₂/largely crystalline HfO₂ with an oxide layer of 50% Mg and 50% Th", "family": "dipole layers between amorphous silica and largely crystalline hafnia", "design": {"dopant": "Th", "codopant": "Mg", "share": 50}, "added_cations_1e14_per_cm2": {"Mg": 3.63, "Th": 3.63}, "method": "Learned potentials made this structure. NEP89 quenched the two films, and PET-MAD relaxed them, and then, with every mass set to 25 u, melted the middle of the stack at 5000 K, held it at 3200 K for 4.5 ps, cooled it to 1400 K in 9 ps and then to 100 K, and relaxed it. r²SCAN at 500 eV (PAW, Γ point, dipole correction) then relaxed it for up to 12 steps, towards 0.12 eV/Å. Atoms tagged 0 stayed where the potentials put them, and those tagged 2 moved as one body. The undoped stacks' and crystalline oxides' values were calculated beforehand in the DFT code, with the same PAW files. A threshold shift is the vacuum step of a blank, which is the same stack with a layer of HfO₂, less this stack's.", "check_against_measurements": "This method missed its check: for six elements, differences between mean shifts were 0.32 V off, where 0.25 was allowed and predicting no change gives 0.44. That supports a large change's direction, and not its size. The other quantities are unchecked. No measured shift was compared for Th.", "limits": "There is no silicon channel, gate metal or fixed charge, and the layer was put at the interface by hand. The potentials have no explicit long-range electrostatics. PET-MAD's energies favour large dipoles more than r²SCAN's do, so it probably exaggerates differences between layers. The slab's free faces can set its gap. The melt's height is fixed by an assumed volume for each oxide, which the added thickness mostly repeats.", "note": "This is one small glass. Its step scatters from glass to glass by 0.6 to 1.2 V, depending on the layer, so only the mean of many is a prediction. A state's shares are as the DFT code divides it among the atoms, and another division would give other shares.", "zero_of_the_shifts": "The blank only adds HfO₂ to HfO₂, which should shift nothing, yet its vacuum step lies 0.26 ± 0.05 V from that of the stack with no layer, for an unknown cause. So the zero of these shifts is unsure by about that much, and those from the blank were mostly more negative than the measured ones.", "threshold_shift_of_all_cells_V": {"mean": -0.279, "standard_error": 0.066, "cells": 128, "mean_from_the_stack_with_no_layer": -0.014}, "r2SCAN": {"vacuum_step_hafnia_less_silica_eV": -1.14, "slab_gap_eV": 4.25, "highest_filled_state_shares": {"O": 0.94, "Si": 0.04, "Hf": 0.01, "Th": 0.0, "Mg": 0.02}, "lowest_empty_state_shares": {"O": 0.4, "Si": 0.0, "Hf": 0.6, "Th": 0.0, "Mg": 0.0}, "threshold_shift_V": -0.127, "largest_force_left_eV_per_angstrom": 0.116, "dopants": {"Mg": {"effective_coordination_number": 4.13, "oxygen_bond_angstrom": 2.016, "share_of_its_oxygens_on_Si": 0.53, "share_of_its_oxygens_on_Hf": 0.59}, "Th": {"effective_coordination_number": 5.88, "oxygen_bond_angstrom": 2.348, "share_of_its_oxygens_on_Si": 0.43, "share_of_its_oxygens_on_Hf": 0.83}}, "Si_O_Si_bridges": 39, "oxygens_on_one_Si": 19, "O_O_bonds": 0}, "structure_from_the_learned_potentials": {"cell_angstrom": [10.5, 10.5, 29.0], "elements": "O O Si O O O O O O Si Si O Si Si Si O O O Si O O O Si O O O Si Si O O Si O O O Si O Si O O Si O O O O O Si O Si O Si Si O O Si Si Si O O O O O Si O O O O Si Si O O O O Hf O O Hf Hf O O Hf O O O Hf O O O O O O O O O Hf O O O Hf Hf O O Hf O Hf O O Hf O Hf O Hf O O O Hf O Hf Hf O O O O O Hf Hf O Hf Hf Hf Hf O O O O O O Hf O O O O Hf O O O O O Th Mg Mg O Mg O O Th O O Th O Th Mg O O O", "tags": "01111011100000101111101111100001011011100010001001100011011011101101010121122121111122211211222211222111122221212111122222112112111111221122222211111111111111111111", "positions_angstrom": [[4.499, 5.243, 8.069], [1.694, 2.648, 9.988], [7.052, 4.056, 11.188], [6.373, 4.381, 12.614], [0.347, 5.118, 17.871], [5.368, 9.921, 7.898], [9.817, 3.454, 9.357], [10.0, 8.468, 10.621], [9.447, 4.282, 13.492], [0.792, 3.009, 8.719], [7.914, 2.068, 6.445], [8.447, 5.785, 8.578], [2.76, 0.124, 5.704], [0.438, 2.083, 5.934], [9.314, 4.968, 9.717], [2.792, 8.955, 5.291], [2.61, 3.313, 12.708], [0.052, 5.898, 10.116], [0.238, 4.914, 16.174], [8.377, 4.948, 11.019], [1.866, 7.353, 10.943], [0.823, 3.657, 5.55], [3.377, 7.497, 11.422], [6.228, 0.914, 9.877], [10.348, 6.795, 12.624], [9.741, 0.465, 15.926], [2.748, 10.309, 10.989], [3.788, 9.513, 8.092], [1.086, 4.467, 8.0], [6.609, 2.054, 5.44], [2.963, 7.455, 6.122], [4.328, 6.644, 10.377], [4.731, 3.863, 5.814], [8.887, 0.401, 10.591], [4.623, 5.151, 9.689], [4.02, 1.155, 5.286], [2.817, 2.834, 11.163], [3.54, 2.523, 17.956], [3.696, 6.232, 15.268], [8.201, 5.135, 7.121], [9.337, 1.757, 5.692], [6.716, 5.608, 6.552], [3.64, 6.851, 12.882], [8.079, 3.522, 7.149], [2.84, 0.066, 7.324], [6.01, 0.874, 8.314], [6.103, 4.556, 9.97], [5.057, 2.26, 5.972], [9.622, 5.495, 6.351], [10.038, 9.972, 11.273], [7.369, 0.906, 11.066], [3.342, 8.028, 7.599], [1.396, 0.926, 5.244], [5.08, 5.308, 6.539], [4.053, 6.699, 16.849], [0.592, 1.012, 16.684], [7.493, 1.018, 7.635], [0.231, 6.118, 15.056], [1.744, 1.134, 15.648], [1.676, 6.366, 6.139], [3.724, 4.06, 10.531], [9.695, 5.801, 13.75], [1.125, 10.437, 11.07], [4.261, 6.503, 5.741], [3.318, 9.684, 9.617], [3.404, 9.107, 11.962], [0.707, 5.04, 6.488], [0.282, 7.14, 11.086], [0.707, 1.94, 7.516], [3.38, 1.283, 11.288], [5.08, 1.998, 7.585], [6.778, 0.055, 12.241], [9.095, 4.68, 22.217], [9.09, 2.199, 19.742], [9.153, 4.436, 16.22], [3.844, 2.093, 23.322], [7.344, 2.094, 23.324], [1.964, 2.184, 19.816], [5.593, 6.042, 23.697], [3.723, 6.047, 19.679], [2.024, 10.124, 20.124], [5.647, 10.306, 20.033], [9.139, 7.329, 19.976], [2.233, 8.868, 18.513], [0.34, 8.816, 21.941], [9.096, 3.238, 23.746], [3.843, 8.815, 21.938], [6.377, 4.694, 15.27], [7.023, 7.913, 18.766], [3.847, 6.094, 21.739], [7.389, 9.714, 15.288], [0.19, 2.31, 17.696], [7.338, 8.814, 21.939], [9.088, 9.928, 22.224], [7.341, 6.096, 21.739], [9.089, 0.794, 23.696], [2.054, 4.886, 19.967], [0.41, 6.355, 19.617], [5.591, 9.932, 22.227], [7.348, 3.565, 21.93], [2.092, 3.235, 23.74], [0.36, 1.074, 19.674], [5.724, 1.004, 16.646], [9.073, 3.686, 18.296], [9.122, 4.868, 19.995], [0.344, 6.096, 21.737], [5.596, 4.682, 22.215], [5.592, 0.797, 23.703], [0.34, 7.339, 23.327], [9.207, 10.117, 20.069], [3.842, 7.34, 23.327], [4.217, 7.605, 18.498], [9.088, 8.484, 23.751], [5.577, 5.269, 20.077], [3.169, 8.204, 14.494], [7.65, 2.455, 17.626], [7.379, 6.212, 19.682], [0.342, 2.092, 23.321], [2.091, 6.04, 23.693], [3.846, 3.564, 21.929], [2.092, 0.793, 23.694], [0.34, 0.845, 21.738], [8.704, 7.744, 16.698], [7.234, 1.089, 19.606], [7.338, 7.339, 23.328], [7.457, 5.115, 17.972], [7.768, 1.011, 16.107], [2.091, 9.927, 22.222], [8.935, 8.721, 18.542], [7.511, 6.145, 16.161], [1.462, 3.952, 15.916], [0.385, 7.93, 18.262], [3.671, 10.298, 18.132], [5.638, 2.292, 19.414], [3.849, 0.845, 21.74], [2.091, 8.483, 23.75], [3.82, 1.224, 19.556], [3.764, 5.295, 17.689], [7.339, 0.845, 21.74], [0.344, 3.565, 21.927], [5.589, 8.486, 23.756], [2.095, 4.679, 22.215], [9.092, 6.042, 23.695], [5.594, 3.24, 23.742], [4.627, 9.449, 14.822], [8.36, 6.622, 14.292], [4.102, 3.174, 15.105], [5.556, 9.354, 17.258], [7.688, 3.665, 14.011], [6.088, 0.034, 13.969], [7.676, 10.337, 17.996], [2.249, 2.658, 14.678], [3.006, 8.033, 16.595], [1.333, 8.808, 14.471], [4.45, 4.744, 13.728], [5.683, 7.028, 16.521], [2.151, 7.4, 19.932], [9.66, 8.809, 14.71], [0.768, 10.417, 17.915], [5.343, 3.218, 17.081], [1.947, 3.603, 18.188], [7.135, 1.922, 14.537], [9.709, 9.858, 12.841], [7.509, 2.524, 11.306]]}, "structure_after_r2SCAN": {"cell_angstrom": [10.5, 10.5, 29.0], "elements": "O O Si O O O O O O Si Si O Si Si Si O O O Si O O O Si O O O Si Si O O Si O O O Si O Si O O Si O O O O O Si O Si O Si Si O O Si Si Si O O O O O Si O O O O Si Si O O O O Hf O O Hf Hf O O Hf O O O Hf O O O O O O O O O Hf O O O Hf Hf O O Hf O Hf O O Hf O Hf O Hf O O O Hf O Hf Hf O O O O O Hf Hf O Hf Hf Hf Hf O O O O O O Hf O O O O Hf O O O O O Th Mg Mg O Mg O O Th O O Th O Th Mg O O O", "tags": "01111011100000101111101111100001011011100010001001100011011011101101010121122121111122211211222211222111122221212111122222112112111111221122222211111111111111111111", "positions_angstrom": [[4.499, 5.243, 8.069], [1.685, 2.646, 10.0], [7.092, 4.014, 11.172], [6.453, 4.306, 12.624], [0.569, 5.021, 17.921], [5.368, 9.921, 7.898], [9.814, 3.453, 9.34], [10.042, 8.411, 10.688], [9.593, 4.187, 13.489], [0.792, 3.009, 8.719], [7.914, 2.068, 6.445], [8.447, 5.785, 8.578], [2.76, 0.124, 5.704], [0.438, 2.083, 5.934], [9.326, 4.968, 9.713], [2.792, 8.955, 5.291], [2.69, 3.265, 12.718], [0.08, 5.874, 10.12], [0.445, 4.821, 16.225], [8.395, 4.939, 11.02], [1.932, 7.284, 10.97], [0.823, 3.657, 5.55], [3.434, 7.455, 11.466], [6.248, 0.89, 9.877], [10.471, 6.72, 12.665], [9.976, 0.336, 16.008], [2.774, 10.27, 10.996], [3.788, 9.513, 8.092], [1.086, 4.467, 8.0], [6.609, 2.054, 5.44], [2.963, 7.455, 6.122], [4.384, 6.6, 10.416], [4.731, 3.863, 5.814], [8.906, 0.322, 10.632], [4.646, 5.123, 9.69], [4.02, 1.155, 5.286], [2.838, 2.808, 11.156], [3.77, 2.404, 18.031], [3.9, 6.151, 15.326], [8.201, 5.135, 7.121], [9.337, 1.757, 5.692], [6.716, 5.608, 6.552], [3.71, 6.814, 12.93], [8.079, 3.522, 7.149], [2.84, 0.066, 7.324], [6.01, 0.874, 8.314], [6.118, 4.502, 9.969], [5.057, 2.26, 5.972], [9.622, 5.495, 6.351], [10.073, 9.92, 11.33], [7.394, 0.872, 11.067], [3.342, 8.028, 7.599], [1.396, 0.926, 5.244], [5.08, 5.308, 6.539], [4.278, 6.594, 16.914], [0.828, 0.894, 16.754], [7.493, 1.018, 7.635], [0.431, 6.001, 15.075], [1.98, 1.04, 15.72], [1.676, 6.366, 6.139], [3.73, 4.028, 10.497], [9.865, 5.694, 13.789], [1.155, 10.391, 11.098], [4.261, 6.503, 5.741], [3.316, 9.671, 9.608], [3.462, 9.072, 11.948], [0.707, 5.04, 6.488], [0.347, 7.087, 11.115], [0.707, 1.94, 7.516], [3.396, 1.254, 11.263], [5.08, 1.998, 7.585], [6.774, 0.085, 12.27], [9.335, 4.557, 22.287], [9.316, 2.081, 19.805], [9.368, 4.339, 16.276], [4.083, 1.97, 23.392], [7.583, 1.971, 23.394], [2.192, 2.061, 19.893], [5.832, 5.919, 23.767], [3.958, 5.914, 19.742], [2.255, 10.0, 20.205], [5.896, 10.181, 20.111], [9.366, 7.196, 20.047], [2.46, 8.747, 18.6], [0.579, 8.693, 22.011], [9.336, 3.114, 23.816], [4.083, 8.692, 22.008], [6.555, 4.606, 15.309], [7.245, 7.785, 18.863], [4.087, 5.971, 21.809], [7.631, 9.621, 15.3], [0.417, 2.198, 17.755], [7.578, 8.691, 22.009], [9.328, 9.805, 22.294], [7.581, 5.972, 21.809], [9.329, 0.671, 23.766], [2.294, 4.757, 20.021], [0.641, 6.237, 19.686], [5.831, 9.809, 22.297], [7.588, 3.442, 22.0], [2.332, 3.112, 23.81], [0.594, 0.96, 19.745], [5.954, 0.874, 16.651], [9.29, 3.564, 18.352], [9.354, 4.74, 20.06], [0.584, 5.973, 21.807], [5.836, 4.559, 22.285], [5.832, 0.674, 23.773], [0.58, 7.216, 23.397], [9.432, 9.996, 20.134], [4.082, 7.217, 23.397], [4.454, 7.47, 18.568], [9.327, 8.36, 23.821], [5.81, 5.144, 20.157], [3.325, 8.13, 14.593], [7.873, 2.341, 17.668], [7.612, 6.077, 19.753], [0.582, 1.969, 23.391], [2.331, 5.917, 23.763], [4.086, 3.441, 21.999], [2.332, 0.67, 23.764], [0.579, 0.722, 21.808], [8.897, 7.632, 16.764], [7.475, 0.966, 19.677], [7.578, 7.216, 23.398], [7.671, 4.99, 18.035], [8.012, 0.908, 16.154], [2.331, 9.804, 22.292], [9.148, 8.588, 18.619], [7.717, 6.008, 16.224], [1.667, 3.858, 15.961], [0.607, 7.822, 18.353], [3.922, 10.167, 18.227], [5.88, 2.158, 19.462], [4.089, 0.722, 21.81], [2.331, 8.36, 23.82], [4.06, 1.111, 19.626], [4.006, 5.175, 17.732], [7.579, 0.722, 21.81], [0.584, 3.442, 21.997], [5.828, 8.363, 23.826], [2.335, 4.556, 22.285], [9.332, 5.919, 23.765], [5.834, 3.116, 23.812], [4.828, 9.321, 14.884], [8.54, 6.506, 14.362], [4.288, 3.069, 15.099], [5.788, 9.235, 17.342], [7.817, 3.582, 13.982], [6.264, -0.044, 14.057], [7.893, 10.218, 18.048], [2.418, 2.555, 14.717], [3.221, 7.927, 16.684], [1.499, 8.739, 14.567], [4.542, 4.683, 13.742], [5.902, 6.936, 16.579], [2.39, 7.267, 20.004], [9.805, 8.691, 14.752], [1.029, 10.313, 17.988], [5.549, 3.064, 17.06], [2.173, 3.478, 18.239], [7.372, 1.846, 14.61], [9.791, 9.823, 12.904], [7.582, 2.492, 11.262]]}, "run_times": ["melt and quench of 2 cells with the learned potential PET-MAD, 64 runs (164 atoms): 2,047 to 6,307 s each on 4 vCPUs (AMD EPYC, Intel Xeon).", "r²SCAN relaxation, 128 runs (164 atoms): 174 to 1,179 s each on 16 vCPUs (AMD EPYC, Intel Xeon).", "HSE06 single point, 4 runs (164 atoms): 700 to 747 s each on 16 vCPUs (AMD EPYC)."]}